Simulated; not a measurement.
{"formula": "OsAsTe", "space_group": "P2_1/c", "property": "orbital make-up of the electronic states", "method": {"name": "r²SCAN, with Löwdin's projections of the states", "program": "our DFT code", "known_error": "In our tests on 61 crystals, our DFT code and VASP agreed within 0.05 eV on a centre and 1 point on a share nine times in ten, but another choice of orbitals often changes a share by 10 to 60% of itself, and typically moves a centre by 0.1 eV, or by 0.3 for an early metal's d and 0.7 for a metal's p."}, "notes": ["Our DFT code projects the states on free atoms' orbitals, made orthogonal by Löwdin's method, and our own script averages over energy, so counts and shares are approximate.", "A shell's centre is the mean energy of the middle 80% of its filled states, over all its element's atoms, and its marks are the means around their 10% and 90% points. Its count includes its share of the bonds, so a formally empty shell has one too.", "Energies are from the valence-band top, and states are counted down to −12 eV, or −17 for As 4s, As 4p, Te 5s and Te 5p. A shell may have gaps between its marks, so its centre is a mean and needn't be a level. Weight in a distant band can pull a mark far out, and the centre too.", "The shares of the highest filled and the lowest empty state are means over any states that are degenerate with them. Those within 0.3 eV can differ, since a flatter band nearby can outweigh that state.", "The rest of the states lies in shells that aren't named, such as most elements' outer s, or in no orbital, as between the atoms. Most metals' empty p shells aren't projected on, so their neighbours' counts and shares take in part of that weight.", "These states are calculated without spin–orbit coupling, which would split Os 5d and Te 5p.", "The remaining notes are on the crystal's structure and ground state.", "The gap in r²SCAN is typically 20 to 30% too narrow, by our tests."], "structure": {"cell": {"a": 6.402, "b": 6.333, "c": 6.458, "beta": 112.91}, "sites": [["Os", "4e", 0.2154, 0.0088, 0.2042], ["As", "4e", 0.1463, 0.1441, 0.8295], ["Te", "4e", 0.3448, 0.6242, 0.131]], "relaxed_in": "r²SCAN", "starting_structure": "a calculated one from the Open Quantum Materials Database"}, "values": {"filled_shells": {"Os 5d": {"electrons_per_atom": 7.1, "centre_eV": -2.35, "lower_mark_eV": -5.3, "upper_mark_eV": -0.5}, "As 4s": {"electrons_per_atom": 1.7, "centre_eV": -11.14, "lower_mark_eV": -12.9, "upper_mark_eV": -6.7}, "As 4p": {"electrons_per_atom": 3.4, "centre_eV": -3.61, "lower_mark_eV": -6.7, "upper_mark_eV": -1.1}, "Te 5s": {"electrons_per_atom": 1.8, "centre_eV": -11.75, "lower_mark_eV": -13.3, "upper_mark_eV": -7.5}, "Te 5p": {"electrons_per_atom": 4.0, "centre_eV": -3.66, "lower_mark_eV": -6.7, "upper_mark_eV": -1.0}}, "shares_within_0.3_eV_of_the_valence_band_top_percent": {"Os 5d": 71, "Te 5p": 15, "As 4p": 10, "As 4s": 1, "Te 5s": 1, "the rest": 3}, "shares_within_0.3_eV_of_the_conduction_band_bottom_percent": {"Os 5d": 54, "Te 5p": 14, "As 4p": 13, "Te 5s": 7, "As 4s": 7, "the rest": 5}, "shares_of_the_highest_filled_state_percent": {"Os 5d": 44, "Te 5p": 39, "As 4p": 13, "the rest": 4}, "shares_of_the_lowest_empty_state_percent": {"Os 5d": 64, "As 4s": 13, "Te 5s": 9, "Te 5p": 8, "As 4p": 4, "the rest": 4}}, "ground_state": {"method": "r²SCAN", "program": "our DFT code", "energy_above_hull_meV_per_atom": 0, "magnetic_order": "none"}, "run_times": {"this_property": ["Our DFT code, r²SCAN single point with density of states (12 atoms, 100 k-points, 900-point k-mesh for the density of states): 20 s on 16 vCPUs (AMD EPYC)."]}}